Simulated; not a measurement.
{"formula": "Cu2SiS3", "space_group": "Imm2", "property": "relaxed structure and formation energy", "method": {"name": "r²SCAN", "program": "dft", "known_error": "On compounds other than oxides and halides in our tests, it missed measured formation enthalpies by 0.06 eV per atom and volumes by 1.6% on average. Its competing phases and elements may have used one too. Put on one zero, their energies agreed within 0.13 meV per atom in nine of ten, but about one magnetic run in fifty ended in another state."}, "notes": ["A learned potential took the relaxation's first steps, and DFT finished it. No distortion of lower symmetry was looked for, except any that an order of spins or orbitals brings, so the crystal may be unstable against one.", "The hull is built from a list of measured and predicted phases of these elements, in the same method. Most of those were relaxed by a learned potential and then loosely by DFT, which in a few left the potential's cell as it was.", "In our tests the cohesive energies of 22 transition metals missed by 0.4 eV per atom on average, and a compound carries its elements' errors in proportion.", "A label such as S1 counts that element's sites, in the structure's order.", "The formation energy is relative to fcc Cu, diamond Si and orthorhombic S₈.", "r²SCAN puts Cu's and Ag's filled d levels too high, so such a compound's gap is typically 0.6 to 1.1 eV too narrow, and can close."], "caution": "Some of these results are doubtful; see the notes after them.", "structure": {"cell": {"a": 3.634, "b": 10.918, "c": 5.274}, "sites": [["Cu", "4d", 0, 0.3368, 0], ["Si", "2a", 0, 0, 0.032], ["S", "2b", 0, 0.5, 0.2756], ["S", "4d", 0, 0.1629, 0.242]], "relaxed_in": "r²SCAN", "before_relaxation": {"source": "a calculated one from the Open Quantum Materials Database", "space_group": "Imm2", "cell": {"a": 3.669, "b": 10.985, "c": 5.288}, "sites": [["Cu", "4d", 0, 0.3352, 0], ["Si", "2a", 0, 0, 0.0335], ["S", "2b", 0, 0.5, 0.2772], ["S", "4d", 0, 0.1625, 0.2447]]}}, "values": {"formation_energy_eV_per_atom": -0.539, "energy_above_hull_meV_per_atom": 17, "cohesive_energy_eV_per_atom": 4.09, "band_gap_eV": 0.41, "gap_is_direct": false, "least_direct_gap_eV": 0.45, "density_g_per_cm3": 3.99, "volume_Å3_per_atom": 17.44, "magnetic_order": "none", "dimensions_of_bonding": 3, "is_polar": true, "nearest_neighbours_Å": {"Si–S": 2.1, "Cu–S": 2.27}, "neighbours": {"Cu": "4 S (2 at 2.27, 1 at 2.29 and 1 at 2.30 Å) [CuS₄ tetrahedron]", "Si": "4 S (2 at 2.10 and 2 at 2.26 Å) [SiS₄ tetrahedron, angles 107 to 116°]", "S1": "2 Si at 2.26 Å and 2 Cu at 2.30 Å", "S2": "1 Si at 2.10 Å and 3 Cu (2 at 2.27 and 1 at 2.29 Å)"}, "shortest_distances_of_other_pairs_Å": {"Cu–Si": 3.55, "Cu–Cu": 3.56, "Si–Si": 3.63}, "lowest_mixture_of_other_formulas": [{"formula": "Cu5Si2S7", "space_group": "C2", "share_of_atoms": 0.849, "formation_energy_eV_per_atom": -0.55, "structure_is_by_analogy": true}, {"formula": "SiS2", "space_group": "Ibam", "share_of_atoms": 0.114, "formation_energy_eV_per_atom": -0.759, "structure_is_from": "the Materials Project"}, {"formula": "Cu4Si", "space_group": "P2_13", "share_of_atoms": 0.038, "formation_energy_eV_per_atom": -0.081, "structure_is_from": "our own calculations"}], "energy_above_that_mixture_meV_per_atom": 17}, "measured": ["Measured on Cu2SiS3 (phase not stated): band gap 2.56 eV.", "Measured on Cu2SiS3 (Cc): band gap 2.56 eV (powder).", "Measured on Cu2SiS3 (hexagonal (wurtzite), P63mc): density 3.81 g/cm³ (experimental, not X-ray).", "Measured on Cu2SiS3 (tetragonal): density 3.63 g/cm³ (300 K, low-temperature allotrope).", "Measured on Cu2SiS3 (tetragonal): density 3.89 g/cm³ (X-ray density, X-ray diffraction)."], "notes_on_the_results": {"notes": ["With a gap as narrow as this crystal's, r²SCAN can put the wrong valley lowest, as it does in Ge.", "Through its 4 S, Cu shares corners with 7 Cu (Cu–S–Cu 102 to 109°) and 5 Si. Through its 4 S, Si shares corners with 10 Cu and 2 Si (Si–S–Si 107°).", "Another structure of this formula, one from the Materials Project in space group Cc, lies 11 meV per atom below the crystal. That structure has a formation energy of −0.551 eV per atom and 17.4 Å³ per atom, and is listed with 12 atoms in its primitive cell. On its own mesh of k-points, that structure's gap is 1.6 eV in r²SCAN.", "The Cu₅Si₂S₇ in the mixture lies 8 meV per atom below a measured form, which is in space group Cc (COD 2107232).", "No moments survive from a start with parallel spins.", "The band gap is indirect, from the zone-boundary point k = (0, 1, 0) to a point near k = (0, 1, 0.2). At their nearest, the two edges' k-points lie 0.24 Å⁻¹ apart. The least direct gap lies at the zone-boundary point k = (0, 1, 0). Here k is in the reciprocal axes of the conventional cell."]}, "run_times": {"relaxation_and_ground_state": ["The learned potential PET-MAD, first guess at the structure, which DFT may not use (6 atoms): 14 s on 4 vCPUs (AMD EPYC).", "r²SCAN single point, 3 runs (6 atoms): from 11 s (120 k-points, spin-polarised) to 12 s (360 k-points) on 4 vCPUs (AMD EPYC), summing to 35 s.", "r²SCAN relaxation (6 atoms, 200 k-points, 6 steps): 14 s on 4 vCPUs (AMD EPYC).", "r²SCAN single point with band energies, 3 runs (6 atoms, 192 k-points): from 9 s (bands at 11 k-points) to 19 s (bands at 194 k-points) on 4 vCPUs (AMD EPYC), summing to 38 s.", "Together these used 6.7 vCPU-minutes."]}}